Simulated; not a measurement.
{"formula": "FeRu4Ir4", "space_group": "I4/mmm", "property": "magnetic ground state among collinear orders", "method": {"name": "r²SCAN", "program": "dft", "known_error": "On metals of V to Ni other than oxides and halides in our tests, it told rightly whether a magnet has a net moment or is an antiferromagnet in 82 of 96, made strong magnets' net moments 14% too large on average, and gave moments to 13 of 22 that have no magnetic order. Its competing phases and elements may have used any of our builds. Put on one zero, their energies agreed within 0.13 meV per atom in nine of ten, but about one magnetic run in fifty ended in another state."}, "notes": ["The moments are spins alone, and a site's is that within a sphere whose radius is about 0.4 of its atom's shortest bond.", "The values with spin–orbit coupling rest on a further run, with no atom moved and the spins started along c. All the others leave it out.", "Moments that are too large can reverse the polarisation's sign, as they do in iron.", "r²SCAN puts the magnetic metals Cr, Fe and Co too low in energy beside many of their compounds, so one that has been made can seem unstable, most of all where that element is among its competing phases.", "In our tests r²SCAN made most magnetic metals' net moments too large, a few by over half. A weak moment can be several times too large, and even a large one may not be real."], "caution": "Some of these results are doubtful; see the notes after them.", "structure": {"cell": {"a": 8.064, "c": 3.795}, "sites": [["Fe", "2a", 0, 0, 0], ["Ru", "8i", 0.338, 0, 0], ["Ir", "8h", 0.3324, 0.3324, 0]], "relaxed_in": "r²SCAN", "starting_structure": "a calculated one from the Alexandria database"}, "values": {"magnetic_order": "ferromagnetic", "kind_of_order_is_decided_in_this_method": true, "net_moment_μB_per_formula_unit": 1.94, "magnetisation_T": 0.18, "site_moments_μB": {"Fe": 2.99, "Ru": -0.12, "Ir": -0.1}, "spin_polarisation_at_fermi_level_percent": -18, "with_spin_orbit": {"sizes_of_spin_moments_μB": {"Fe": 3.01}, "net_spin_moment_μB_per_formula_unit": 2.37}, "without_it_on_the_same_k_points": {"sizes_of_spin_moments_μB": {"Fe": 3.01}, "net_spin_moment_μB_per_formula_unit": 2.26}, "list_of_orders": [{"order": "parallel spins", "energy_meV_per_magnetic_atom": 0}, {"order": "spins opposed in none of the Fe–Fe pairs at 3.79 Å and 1/4 at 6.01 Å", "energy_meV_per_magnetic_atom": 50}, {"order": "spins opposed in none of the Fe–Fe pairs at 3.79 Å and all at 6.01 Å", "energy_meV_per_magnetic_atom": 78}, {"order": "spins opposed in none of the Fe–Fe pairs at 3.79 Å and half at 6.01 Å", "energy_meV_per_magnetic_atom": 79}, {"order": "spins opposed in all of the Fe–Fe pairs at 3.79 Å and half at 6.01 Å", "energy_meV_per_magnetic_atom": 80}]}, "ground_state": {"method": "r²SCAN", "program": "dft", "energy_above_hull_meV_per_atom": 83}, "notes_on_the_results": {"notes": ["By their coarse meshes of k-points, the list's energies can be several meV off.", "The polarisation is averaged over about 0.1 eV, and is negative since it favours the minority spin.", "This is the lowest state found from six collinear starts. The list's distances and energies, per Fe, are from rougher runs with fewer k-points, on the structure relaxed from parallel spins. With the two compared states relaxed and with the full k-points, the best other state of short period (spins opposed in none of the pairs at 3.79 Å and all at 6.01 Å) lies 68 meV per Fe higher. An order that turns over less often, as with two layers up and two down, or unevenly, as with one spin in four, lies closer to parallel spins, at +42 meV per Fe with the full k-points, but isn't counted as the best other state. The list leaves out the state without moments, which lies at +886."]}}